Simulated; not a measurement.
{"formula": "Y2Rh3Al", "space_group": "R-3m", "property": "orbital make-up of the electronic states", "method": {"name": "r²SCAN, with Löwdin's projections of the states", "program": "our DFT code", "known_error": "In our tests on 61 crystals, our DFT code and VASP agreed within 0.05 eV on a centre and 1 point on a share nine times in ten, but another choice of orbitals often changes a share by 10 to 60% of itself, and typically moves a centre by 0.1 eV, or by 0.3 for an early metal's d and 0.7 for a metal's p."}, "notes": ["Our DFT code projects the states on free atoms' orbitals, made orthogonal by Löwdin's method, and our own script averages over energy, so counts and shares are approximate.", "A shell's centre is the mean energy of the middle 80% of its filled states, over all its element's atoms, and its marks are the means around their 10% and 90% points. Its count includes its share of the bonds, so a formally empty shell has one too.", "Energies are from the Fermi level, and states are counted down to −12 eV, or −17 for Y 4d and Al 3p. A shell may have gaps between its marks, so its centre is a mean and needn't be a level. Weight in a distant band can pull a mark far out, and the centre too.", "Densities of states are of both spins, and are converged to about 5%, except beside narrow peaks and in dips. Those at the Fermi level are averaged over about 0.1 eV, so beside a steep edge they take in its tail.", "The rest of the states lies in shells that aren't named, such as most elements' outer s, or in no orbital, as between the atoms. Most metals' empty p shells aren't projected on, so their neighbours' counts and shares take in part of that weight.", "The d shell of Y is wide enough to take in part of the neighbours' states, so its weight in the filled states and at the Fermi level can be too high."], "values": {"filled_shells": {"Y 4d": {"electrons_per_atom": 2.0, "centre_eV": -2.54, "lower_mark_eV": -4.6, "upper_mark_eV": -0.6}, "Rh 4d": {"electrons_per_atom": 8.4, "centre_eV": -2.52, "lower_mark_eV": -4.1, "upper_mark_eV": -1.0}, "Al 3p": {"electrons_per_atom": 2.1, "centre_eV": -3.21, "lower_mark_eV": -4.7, "upper_mark_eV": -0.8}}, "states_at_the_fermi_level_per_eV_per_atom": 0.42, "mean_states_per_eV_per_atom_in_ranges_from_the_fermi_level": {"−1.5 to 0 eV": 0.83, "−0.3 to 0 eV": 0.39, "0 to 0.3 eV": 0.43, "0 to 1.5 eV": 0.5}, "shares_at_the_fermi_level_percent": {"Rh 4d": 36, "Y 4d": 27, "Al 3p": 13, "the rest": 23}, "states_at_the_fermi_level_per_eV_per_atom_of_its_element": {"Y 4d": 0.34, "Rh 4d": 0.3, "Al 3p": 0.34}}, "structure": {"cell": {"a": 5.625, "c": 11.667}, "sites": [["Y", "6c", 0, 0, 0.3686], ["Rh", "9d", 0.5, 0, 0.5], ["Al", "3a", 0, 0, 0]], "relaxed_in": "r²SCAN", "starting_structure": "a calculated one from the Alexandria database"}, "ground_state": {"method": "r²SCAN", "program": "our DFT code", "energy_above_hull_meV_per_atom": 24, "magnetic_order": "none"}, "notes_on_the_results": {"notes": ["Within 1.5 eV of the Fermi level the density of states, per eV and atom and averaged over about 0.1 eV, is highest (1.66) at −1.25 eV. Within 1.5 eV of the Fermi level it is lowest (0.32) at +0.85 eV."]}, "run_times": {"this_property": ["Our DFT code, r²SCAN single point with density of states (6 atoms, 8×8×8 k-mesh, 15×15×15 k-mesh for the density of states): 11 s on 16 vCPUs (AMD EPYC)."]}}